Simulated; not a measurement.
{"formula": "Ag2GaSbTe4", "space_group": "Fmm2", "property": "surface energy and work function", "of": {"face": "(1 1 1)", "terminations": ["Ag, with Te at 0.73 Å beneath it as cut", "Te, with Sb at 0.45 Å beneath it as cut"]}, "method": {"name": "r²SCAN+rVV10 on a slab", "program": "dft", "known_error": "In our r²SCAN tests, work functions were 0.2 eV too low on average and up to 0.7 (37 faces of 16 crystals), and five elements' mean surface energies within 21% of measurement; compounds' are untested."}, "notes": ["The surface stress is rough: in our test on one face of a metal, it went from 0.8 to 1.9 N/m with the mesh and the thickness.", "The cut breaks 4.5 Ag–Te (2.78 to 2.80 Å), 2.3 Ga–Te (2.67 Å) and 2.3 Sb–Te (2.97 Å) bonds per nm², for the two new faces together.", "The slab's two sides differ, so its energy and stress are their means, and any pair of numbers is in the order of the terminations.", "The slab is bare and stoichiometric. A learned potential (PET-OMat) chose its cut and starting positions, from which r²SCAN+rVV10 relaxed it, with its middle held. A reconstruction may have been missed, and no other thickness was tried.", "The values leave out spin–orbit coupling.", "The remaining notes are on the crystal's structure and ground state.", "r²SCAN+rVV10 puts Cu's and Ag's filled d levels too high, so such a compound's gap is typically 0.6 to 1.1 eV too narrow, and can close."], "caution": "Some of these results are doubtful; see the notes after them.", "structure": {"cell": {"a": 8.51, "b": 10.131, "c": 11.717}, "sites": [["Ag", "8b", 0.25, 0.25, 0], ["Ga", "4a", 0, 0, 0.2384], ["Sb", "4a", 0, 0, 0.7705], ["Te", "8c", 0, 0.221, 0.3489], ["Te", "8d", 0.2521, 0, 0.1025]], "relaxed_in": "r²SCAN+rVV10", "starting_structure": "a calculated one from the Alexandria database", "slab": {"atoms": 24, "thickness_A": 17.1, "surface_cell": {"a": 6.62, "b": 7.24, "gamma": 112.2}}}, "values": {"mean_surface_energy_J_per_m2": 0.41, "work_function_eV": [4.24, 5.35], "mean_tensile_surface_stress_averaged_over_directions_N_per_m": 0.3, "outer_atoms_move_out_from_slab_middle_A": [{"Ag": -1.17}, {"Te": -0.21}]}, "ground_state": {"method": "r²SCAN+rVV10", "program": "dft", "energy_above_hull_meV_per_atom": 99, "magnetic_order": "none"}, "notes_on_the_results": {"notes": ["Relaxing forms new Ag–Ag bonds of 2.98 Å.", "It moves Ag atoms by up to 1.3 Å, so the values are of a face that has rearranged, and may no longer end as it was cut.", "Another cut of this face, which the learned potential puts about as low or lower, wasn't calculated to the end or failed a check."]}, "run_times": {"this_property": ["The learned potential PET-OMat, first guess at the structure, which DFT may not use (8 atoms): 8 s on 4 vCPUs (Intel Xeon).", "The learned potential PET-OMat, screening and relaxations of candidate slabs, 3 runs (at most 112 atoms): from 62 s (1 face) to 3.8 min (13 faces) on 16 vCPUs, summing to 7.0 min.", "r²SCAN+rVV10 relaxation in a fixed cell, 5 runs (cell with vacuum): from 68 s (24 atoms, 30 k-points, 10 steps) to 7.0 min (48 atoms, 18 k-points, 11 steps) on 16 vCPUs, summing to 16 min.", "r²SCAN+rVV10 single point, 9 runs: from 39 s (8 atoms, 972 k-points) to 4.1 min (40 atoms, 36 k-points, cell with vacuum) on 16 vCPUs, summing to 21 min.", "r²SCAN+rVV10 single point with band energies, 2 runs (cell with vacuum): 2.5 min (40 atoms, 36 k-points, bands at 17 k-points) and 2.8 min (24 atoms, 81 k-points, bands at 20 k-points) on 16 vCPUs.", "Together these used 13 vCPU-hours.", "These runs were for 5 cuts of its faces together."]}}